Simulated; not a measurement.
{"formula": "ScMg2Ru", "space_group": "Immm", "property": "orbital make-up of the electronic states", "method": {"name": "r²SCAN, with Löwdin's projections of the states", "program": "our DFT code", "known_error": "In our tests on 61 crystals, our DFT code and VASP agreed within 0.05 eV on a centre and 1 point on a share nine times in ten, but another choice of orbitals often changes a share by 10 to 60% of itself, and typically moves a centre by 0.1 eV, or by 0.3 for an early metal's d and 0.7 for a metal's p."}, "notes": ["Our DFT code projects the states on free atoms' orbitals, made orthogonal by Löwdin's method, and our own script averages over energy, so counts and shares are approximate.", "A shell's centre is the mean energy of the middle 80% of its filled states, over all its element's atoms, and its marks are the means around their 10% and 90% points. Its count includes its share of the bonds, so a formally empty shell has one too.", "Energies are from the Fermi level, and states are counted down to −12 eV, or −17 for Sc 3d. A shell may have gaps between its marks, so its centre is a mean and needn't be a level. Weight in a distant band can pull a mark far out, and the centre too.", "Densities of states are of both spins, and are converged to about 5%, except beside narrow peaks and in dips. Those at the Fermi level are averaged over about 0.1 eV, so beside a steep edge they take in its tail.", "The d shell of Sc is wide enough to take in part of the neighbours' states, so its weight in the filled states and at the Fermi level can be too high."], "caution": "Some of these results are doubtful; see the notes after them.", "structure": {"cell": {"a": 3.352, "b": 4.474, "c": 9.795}, "sites": [["Sc", "2a", 0, 0, 0], ["Mg", "4j", 0.5, 0, 0.2796], ["Ru", "2c", 0.5, 0.5, 0]], "relaxed_in": "r²SCAN", "starting_structure": "a calculated one from the Alexandria database"}, "values": {"filled_shells": {"Sc 3d": {"electrons_per_atom": 1.9, "centre_eV": -1.92, "lower_mark_eV": -3.4, "upper_mark_eV": -0.6}, "Ru 4d": {"electrons_per_atom": 7.9, "centre_eV": -1.85, "lower_mark_eV": -3.0, "upper_mark_eV": -1.0}}, "states_at_the_fermi_level_per_eV_per_atom": 0.38, "mean_states_per_eV_per_atom_in_ranges_from_the_fermi_level": {"−1.5 to 0 eV": 0.74, "−0.3 to 0 eV": 0.3, "0 to 0.3 eV": 0.41, "0 to 1.5 eV": 0.66}, "shares_at_the_fermi_level_percent": {"Sc 3d": 28, "Ru 4d": 13, "the rest": 58}, "states_at_the_fermi_level_per_eV_per_atom_of_its_element": {"Sc 3d": 0.43, "Ru 4d": 0.2}}, "ground_state": {"method": "r²SCAN", "program": "our DFT code", "energy_above_hull_meV_per_atom": 79, "magnetic_order": "none"}, "notes_on_the_results": {"notes": ["Within 1.5 eV of the Fermi level the density of states, per eV and atom and averaged over about 0.1 eV, is highest (1.35) at −1.40 eV. Within 1.5 eV of the Fermi level it is lowest (0.27) at −0.25 eV.", "The rest of the states lies in shells that aren't named, such as most elements' outer s, or in no orbital, as between the atoms. At the Fermi level it is so large that the named shells are a poor description. Most metals' empty p shells aren't projected on, so their neighbours' counts and shares take in part of that weight."]}, "run_times": {"this_property": ["Our DFT code, r²SCAN single point with density of states (4 atoms, 11×11×11 k-mesh, 21×21×21 k-mesh for the density of states): 17 s on 16 vCPUs (Intel Xeon)."]}}